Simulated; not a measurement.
{"material": "amorphous Ta₅₈Pb₃₁Al₁₁ oxide", "nominal_atomic_percent": {"Al": 3.76, "O": 65.81, "Pb": 10.6, "Ta": 19.83}, "how_its_cells_were_made": "The learned potential PET-MAD-S 1.6 cooled 6 melts of about 102 atoms (starting temperature 4300 to 4500 K) at 95 to 99 K/ps, with its pressure corrected to DFT's, to 45% of their starting temperature, and then to 300 K in a few ps. VASP, in r²SCAN+rVV10 without spin, then relaxed each glass's atoms and volume at 0 K. Springs kept the hot anions from pairing. So fast a quench leaves more disorder than a real glass has, and the composition may really crystallise or unmix.", "cells": 6, "density": {"method": "The volume that VASP's r²SCAN+rVV10 gave after the learned potential's quench.", "known_error": "It was 4% from the measured density (root mean square) in 45 oxide glasses and dense films.", "g_per_cm3": 7.59}, "thermal_conductivity": {"method": "Calculated by the harmonic theory of Allen and Feldman, in r²SCAN+rVV10 without spin, by our plane-wave PAW DFT code. That relaxed each cell's atoms again at its volume, to 0.003 eV/Å, and found its force constants by perturbation theory, at 500 eV and Γ. They were interpolated to 4×4×4 wavevectors, with the long-ranged forces of the Born charges. A mode's diffusivity sums its couplings to the others by the heat flux, and we gave that sum's delta function a Gaussian's standard deviation of 0.96 to 1 meV, which is four spacings of the lower half of the modes. The modes have Bose–Einstein statistics, and the structure is frozen at every temperature. Anharmonicity, the long free paths of sound waves, any electrons' heat and a film's interfaces are left out.", "known_error": "It usually reads low, and it failed its check on films. For about 55 bulk oxide glasses at room temperature, it gave a median 0.8 of the measured value, and 0.65 to 1.1 for eight in ten. About a quarter of those were measured as diffusivities, which we multiplied by our own heat capacities. For 19 oxide and nitride films the median was 0.8 too, but that range was 0.5 to 1.6, and it predicted the changes between one laboratory's films no better than assuming none. In–Zn and In–Ga–Zn oxides read 0.45 to 0.75, and no oxide of Hf or Zr could be checked. Other temperatures are nearly unchecked, and the cold values can be much lower still, as Si₃N₄'s was at 100 K.", "numerical_tests": "In tests on three to fourteen oxide cells each, other k-points, a higher cutoff or HSE06 moved the value at 300 K by under 2%. Twice the atoms moved Al₂O₃'s by 2%, and SiO₂'s by −1 ± 8%. VASP's force constants, with our own sum, agreed within 3% in two cells.", "cautions": ["Some of these results are doubtful; see the notes after them."], "at_300_k_w_per_m_k": 0.524, "its_standard_error_over_the_cells": 0.008, "by_cell_at_300_k_w_per_m_k": {"1": 0.534, "2": 0.522, "3": 0.493, "4": 0.516, "5": 0.525, "6": 0.553}, "thermal_diffusivity_at_300_k_mm2_per_s": 0.253, "by_temperature_w_per_m_k": {"100 K": 0.275, "150 K": 0.367, "200 K": 0.435, "250 K": 0.486, "300 K": 0.524, "400 K": 0.573, "500 K": 0.601, "600 K": 0.618}, "notes_on_the_results": {"cautions": ["In cell 3, some interpolated modes away from Γ are imaginary, and are left out."]}}, "minimum_thermal_conductivity": {"method": "Cahill and Pohl's formula, for comparison, with the speeds of sound from Voigt's averages of VASP's r²SCAN+rVV10 elastic constants. For those a learned potential proposed how the ions follow a strain.", "known_error": "For about 75 oxides and nitrides, the value at 300 K was a median 1.0 times the measured one, and 0.7 to 1.6 for eight in ten. Such cells' Young's moduli average about a fifth under the measured ones, so the speeds are probably a tenth low.", "longitudinal_and_transverse_speeds_km_per_s": [3.34, 1.81], "at_300_k_w_per_m_k": 0.6, "at_high_temperature_w_per_m_k": 0.63}, "thermodynamics": {"method": "Our harmonic sums over the same r²SCAN+rVV10 modes of our DFT code, at constant volume.", "known_error": "They weren't checked against measurements. They leave out anharmonicity, expansion, the glass transition and the configurational entropy.", "heat_capacity_j_per_g_k": {"100 K": 0.133, "150 K": 0.183, "200 K": 0.222, "250 K": 0.251, "300 K": 0.273, "400 K": 0.302, "500 K": 0.32, "600 K": 0.33}, "vibrational_entropy_at_300_k_j_per_k_and_mole_of_atoms": 23.4, "zero_point_energy_mev_per_atom": 66.3}, "vibrations": {"method": "Our sums over the same harmonic r²SCAN+rVV10 modes and Allen–Feldman diffusivities of our DFT code, with the cells pooled. A participation ratio is 1 where all atoms share a mode's energy equally.", "known_error": "They weren't checked against measurements. In four cells of various glasses, VASP's wavenumbers agreed within about 5 cm⁻¹ (root mean square). So small a cell describes the lowest band poorly, and overstates a localised mode's participation ratio.", "columns": ["per cent of the modes", "their mean diffusivity in mm²/s", "per cent of the conductivity at 300 K", "their mean participation ratio at Γ", "per cent of the infrared intensity at Γ, by the Born charges of every cell"], "by_wavenumber_per_cm": {"0 to 100": [17.2, 0.31, 27.6, 0.19, 1.9], "100 to 200": [17.2, 0.236, 20.2, 0.32, 4.7], "200 to 300": [15.1, 0.262, 18.2, 0.34, 12.1], "300 to 400": [12.7, 0.256, 13.5, 0.3, 13.9], "400 to 500": [9.9, 0.193, 6.9, 0.23, 14.3], "500 to 600": [7.6, 0.189, 4.3, 0.16, 17.9], "600 to 700": [7.9, 0.254, 4.9, 0.18, 17.1], "700 to 800": [5.2, 0.297, 3.0, 0.19, 11.1], "800 to 900": [4.8, 0.152, 1.1, 0.14, 4.7], "900 to 1000": [2.2, 0.065, 0.2, 0.06, 2.2], "1000 to 1100": [0.1, 0.039, 0.0, 0.02, 0.2]}}, "dielectric_response": {"method": "Perturbation theory in r²SCAN+rVV10 by our DFT code, on a shifted 2×2×2 mesh, with the ions' part from the harmonic modes at Γ. One soft mode can dominate that part in a cell, so these are medians over every cell.", "known_error": "These weren't themselves checked against measurements. In 356 oxide cells both constants were a median 2% above those of a method in VASP, whose static constant erred by about 25% against measured oxides. That one was 1.6 to 1.8 times too high for five of nine films with much La or Zr, and only 0.4 to 0.6 of the four highest measured constants, those of Nb₂O₅, SrTa₂O₆, LaLuO₃ and a bismuth borate.", "electronic_dielectric_constant": 4.17, "static_dielectric_constant": 19.9, "mean_born_charges_e": {"Al": 3.14, "O": -2.43, "Pb": 3.18, "Ta": 5.72}}, "run_times": ["r²SCAN+rVV10 relaxation, perturbation theory with a field and Allen–Feldman sums in our DFT code, 6 runs (100 to 103 atoms): 523 to 825 s each on 16 vCPUs (AMD EPYC)."]}